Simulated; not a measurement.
{"formula": "K2PbTeO6", "space_group": "R3", "property": "spin–orbit splittings at the band edges", "method": {"name": "r²SCAN with spin–orbit coupling", "program": "dft", "known_error": "In our tests on 11 semiconductors with no atom heavier than tellurium, r²SCAN's split-off energies were typically 5% under the measured ones (in Carrier and Wei, arXiv:cond-mat/0403409), while its gaps are usually too narrow, and its spin splittings have had only one test against measurement (Sakano et al., arXiv:1205.3005)."}, "notes": ["The bands, and so the gap, were made self-consistent with spin–orbit coupling, with no atom moved.", "Coordinates of k are in the reciprocal axes of the conventional cell.", "The remaining notes are on the crystal's structure and ground state.", "The gap in r²SCAN is typically 20 to 30% too narrow, by our tests."], "structure": {"cell": {"a": 5.579, "c": 18.052}, "sites": [["K", "3a", 0, 0, 0], ["K", "3a", 0, 0, 0.282], ["Pb", "3a", 0, 0, 0.4775], ["Te", "3a", 0, 0, 0.8014], ["O", "9b", 0.0711, 0.3735, 0.5344], ["O", "9b", 0.0793, 0.7227, 0.4072]], "relaxed_in": "r²SCAN", "starting_structure": "a guess, made by putting other elements into another crystal's structure, and relaxing or resizing it with learned potentials"}, "values": {"r²SCAN_gap_without_the_coupling_eV": 2.16, "r²SCAN_gap_with_the_coupling_eV": 2.16, "valence_top_at": "near k = (0.25, 0.23, 0.52)", "conduction_bottom_at": "Γ", "valence_spin_splitting_meV": 11, "conduction_spin_splitting_meV": 0, "conduction_spin_splitting_coefficient_α_eV_Å": "under 0.05"}, "ground_state": {"method": "r²SCAN", "program": "dft", "energy_above_hull_meV_per_atom": 0, "magnetic_order": "none"}, "notes_on_the_results": {"notes": ["Without the coupling, neither edge is a threefold level that lies clear of the other bands, so no split-off energy is given.", "Spins at the valence edge: the band's two branches lie 11 meV apart. The edge is a valley away from the k-points at which time reversal makes them meet, so it has no linear coefficient.", "Spins at the conduction edge: the band's two branches lie within 1 meV of each other. Near Γ they have no splitting that is linear in k, or one with a coefficient under 0.05 eV Å. The fit gives about 0.011, which is too small to be resolved here."]}, "run_times": {"this_property": ["r²SCAN+SOC single point with band energies (10 atoms, 4×4×4 k-mesh, with a search for the band edges over many further k-points): 9 s on 16 vCPUs (AMD EPYC)."]}}